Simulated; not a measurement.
{"material": "R3m NiS(10-11) on Fm-3m LaSe(100)", "family": "joints between two conductors", "design": {"substrate": "LaSe", "film": "NiS", "fit": 1}, "method": "One abrupt interface between two stoichiometric slabs in vacuum, at 0 K, with the film strained to the substrate. Indices are on the axes of each space group's standard setting. Each crystal was relaxed beforehand in r²SCAN+rVV10 in VASP. The learned potential PET-MAD ranked its faces and endings, and with D3 chose the arrangement, and but for magnetic metals and some other magnets set the film's thinning and inner displacements and each slab's far face, which DFT holds as they are. r²SCAN+rVV10 in our DFT code (PAW, 480 eV, dipole correction) relaxed up to 6 Å on each side of the interface, and the same atoms of each slab alone, for up to three pairs of endings. The values are those of the pair with the highest work of separation less the cost of its two cuts, which is the potential's less what the bare slabs gain in DFT.", "check_against_measurements": {"summary": "The works were compared with published values for 30 pairs. The 6 pairs of solid elements, whose values rest on estimated surface energies, were 0.27 J/m² off (root mean square), but the 24 of a metal on a carbide, nitride or boride, mostly measured as liquid drops and then raised by 28% (the median by which the solid metals' calculated surface energies exceed their liquids' measured surface tensions), were 1.3 J/m² too high on average, and their differences hardly beat predicting none (1.15 against 1.26 J/m²). The work functions of 41 faces, nearly all of elements, were 0.31 eV off, and 0.11 eV too low on average. Works between other compounds, and the distance, are unchecked. About a fifth of the library was added after this comparison: most of its magnets, ordered alloys and semimetals, every crystal of over 24 atoms, and those with Pr, Nd or a noble gas.", "properties": {"work of separation": {"bar": "missed, with an error in a change of 1.18 J/m², against a bar of 0.45 and 1.44 for predicting no change", "least_change_taken_as_resolved": "1.45 J/m²"}, "contact potential": {"bar": "missed, with an error in a change of 0.41 eV, against a bar of 0.30 and 0.82 for predicting no change", "least_change_taken_as_resolved": "0.45 eV"}}}, "warnings": ["Nothing tests how far the two crystals would react in time, or whether this interface could be grown. Other faces, endings or oxygen contents can give very different values."], "caution": "Some of these results are doubtful; see the notes after them.", "substrate": {"formula": "LaSe", "space_group": "Fm-3m", "lattice_lengths_A": [6.083, 6.083, 6.083], "face": "(100)", "cells_in_the_ending": 1, "outer_planes_before_relaxing": "LaSe, LaSe at 3.0 Å", "on_the_relaxed_bare_face": "each element's outermost atom lies at a depth of 0.0 Å for Se and 0.3 Å for La", "bare_work_function_eV": 2.27}, "film": {"formula": "NiS", "space_group": "R3m", "lattice_lengths_A": [9.471, 9.471, 3.118], "face": "(10-11)", "cells_in_the_ending": 1, "outer_planes_before_relaxing": "S, Ni at 0.4 Å, Ni₂ at 1.1 Å, S₂ at 1.9 Å", "on_the_relaxed_bare_face": "each element's outermost atom lies at a depth of 0.0 Å for S and 1.3 Å for Ni", "note": "The lattice lengths are the unstrained crystal's, and the bare levels the strained film's.", "bare_work_function_eV": 5.52}, "fit": "4 cells of NiS(10-11) on 6 of LaSe(100), with [10-1-2] along [001], in 111.0 Å² and 144 atoms; the film is strained by +4.0% and −3.7% in the plane and +0.1% along its normal", "values": {"work_of_separation_J_per_m2": 2.03, "shortest_distance_across_A": 2.56, "contact_potential_eV": 3.25}, "standard_errors": {}, "definitions": {"work_of_separation_J_per_m2": "The energy to part the interface into two relaxed slabs, with the film still strained.", "shortest_distance_across_A": "The shortest distance between an atom of the substrate and one of the film.", "contact_potential_eV": "The film's work function less the substrate's, on the bare faces that join."}, "search": ["the learned potential PET-MAD, with D3's dispersion, relaxed 32 placings, and has a work of separation of 2.09 J/m² for this one", "LaSe ends, before relaxing and in one cell of its face, in LaSe, LaSe at 3.0 Å", "NiS ends, before relaxing and in one cell of its face, in S, Ni at 0.4 Å, Ni₂ at 1.1 Å, S₂ at 1.9 Å"], "other_endings": [], "bonding": "shortest distance across 2.56 Å (Ni–Se, the film's atom first); contacts within 1.17 times their covalent radii and 0.7 Å of both atoms' shortest: Ni–Se 0.9 per nm² at 2.56 Å, S–La 16.2 per nm² at 2.72–3.32 Å, Ni–La 8.1 per nm² at 2.98–3.20 Å", "structure": {"cell_A": [[4.302, 4.302, 0.0], [-12.905, 12.905, 0.0], [0.0, 0.0, 35.84]], "symbols": "La Se La Se La Se La Se La Se La Se La Se La Se La Se La Se La Se La Se La Se La Se La Se La Se La Se La Se La Se La Se La Se La Se La Se La Se S S Ni Ni Ni S S S Ni Ni Ni S S S Ni Ni Ni S S S Ni Ni Ni S S S Ni Ni Ni S S S Ni Ni Ni S S S Ni Ni Ni S S S Ni Ni Ni S S S Ni Ni Ni S S S Ni Ni Ni S S S Ni Ni Ni S S S Ni Ni Ni S S S Ni Ni Ni S S S Ni Ni Ni S S S Ni Ni Ni S S S Ni Ni Ni S", "substrate_atoms": 48, "positions_from_the_learned_potential_A": [[-6.45, 10.76, 6.92], [-8.6, 8.61, 6.62], [-8.6, 8.61, 9.77], [-6.45, 10.76, 9.82], [-6.5, 10.76, 12.94], [-4.33, 12.88, 12.84], [-8.12, 8.38, 17.39], [-6.53, 10.58, 15.87], [-10.76, 10.76, 6.92], [-8.6, 12.91, 6.62], [-8.6, 12.91, 9.77], [-10.76, 10.76, 9.82], [-10.71, 10.77, 12.92], [-8.58, 12.94, 12.86], [-8.99, 13.0, 17.28], [-10.71, 10.93, 15.82], [-2.15, 6.46, 6.92], [-4.3, 4.31, 6.62], [-4.3, 4.3, 9.77], [-2.15, 6.46, 9.82], [-2.15, 6.41, 12.94], [-0.02, 8.58, 12.84], [-4.53, 4.8, 17.39], [-2.33, 6.38, 15.87], [-6.45, 6.46, 6.92], [-4.3, 8.61, 6.62], [-4.3, 8.61, 9.77], [-6.45, 6.46, 9.82], [-2.19, 10.72, 12.75], [-4.34, 8.56, 12.86], [-4.33, 8.58, 15.98], [-2.27, 10.64, 15.63], [2.15, 2.16, 6.92], [-0.0, 0.01, 6.62], [-0.0, 0.0, 9.77], [2.15, 2.15, 9.82], [-10.7, 15.11, 12.79], [0.05, 0.05, 12.89], [-12.88, 12.93, 16.11], [2.28, 2.28, 15.75], [-2.15, 2.16, 6.92], [-0.0, 4.31, 6.62], [-0.0, 4.3, 9.77], [-2.15, 2.15, 9.82], [-2.14, 2.19, 12.93], [0.03, 4.33, 12.86], [0.1, 3.92, 17.27], [-1.98, 2.19, 15.83], [-1.99, 2.08, 29.22], [-4.37, 4.46, 29.21], [-2.81, 5.57, 28.22], [-0.89, 3.65, 28.22], [0.98, 7.43, 27.77], [-0.71, 5.74, 27.44], [-1.62, 2.73, 26.27], [-3.72, 4.84, 26.27], [-1.99, 6.16, 25.58], [-0.29, 4.46, 25.58], [-2.58, 3.87, 24.66], [0.05, 6.5, 24.44], [-0.9, 3.46, 23.24], [-2.97, 5.57, 23.23], [-0.23, 1.47, 22.77], [-4.94, 6.26, 22.76], [-1.92, 4.53, 21.58], [0.52, 6.95, 21.51], [-0.81, 3.44, 19.94], [-2.98, 5.55, 19.79], [-0.23, 1.42, 20.2], [-4.93, 6.29, 20.2], [-2.95, 3.36, 19.6], [0.03, 6.5, 18.31], [-3.07, 7.46, 29.22], [-5.45, 9.84, 29.21], [-3.88, 10.95, 28.22], [-1.96, 9.02, 28.22], [-4.4, 8.51, 27.77], [-6.09, 6.81, 27.44], [-2.69, 8.11, 26.27], [-4.79, 10.21, 26.27], [-3.07, 11.54, 25.58], [-1.37, 9.84, 25.58], [-3.66, 9.25, 24.66], [-5.33, 7.58, 24.44], [-1.97, 8.87, 23.2], [-4.04, 10.94, 23.21], [-1.28, 6.88, 22.75], [-6.02, 11.62, 22.75], [-2.98, 9.93, 21.53], [-4.85, 8.06, 21.49], [-1.94, 8.85, 19.79], [-4.06, 10.98, 19.79], [-1.22, 6.87, 20.15], [-6.04, 11.69, 20.16], [-4.09, 8.82, 19.49], [-5.37, 7.54, 18.28], [-8.44, 8.53, 29.22], [-10.82, 10.91, 29.21], [-9.26, 12.02, 28.22], [-7.34, 10.1, 28.22], [-5.47, 13.88, 27.77], [-7.17, 12.19, 27.44], [-8.07, 9.19, 26.27], [-10.17, 11.29, 26.27], [-8.44, 12.61, 25.58], [-6.75, 10.91, 25.58], [-9.04, 10.32, 24.66], [-6.4, 12.96, 24.44], [-7.34, 9.94, 23.23], [-9.44, 12.01, 23.24], [-6.65, 7.97, 22.76], [-11.44, 12.68, 22.77], [-8.38, 10.99, 21.58], [-5.96, 13.43, 21.52], [-7.36, 9.93, 19.78], [-9.47, 12.1, 19.95], [-6.62, 7.98, 20.2], [-11.49, 12.68, 20.2], [-9.55, 9.97, 19.6], [-6.41, 12.94, 18.31], [-9.52, 13.91, 29.22], [1.01, 3.39, 29.21], [2.57, 4.49, 28.22], [-8.41, 15.48, 28.22], [-10.85, 14.96, 27.77], [-12.54, 13.26, 27.44], [-9.15, 14.56, 26.27], [1.66, 3.76, 26.27], [3.38, 5.09, 25.58], [-7.82, 16.29, 25.58], [2.79, 2.79, 24.66], [1.13, 1.13, 24.44], [-8.51, 15.29, 23.09], [2.39, 4.4, 23.09], [-7.75, 13.32, 22.75], [0.42, 5.15, 22.75], [3.26, 3.26, 21.33], [1.54, 1.54, 21.45], [-8.5, 15.29, 19.58], [2.38, 4.41, 19.58], [-7.71, 13.4, 20.16], [0.48, 5.2, 20.16], [-10.16, 15.65, 18.16], [-11.75, 14.06, 18.39]], "relaxed_positions_A": [[-6.45, 10.76, 6.92], [-8.6, 8.61, 6.62], [-8.6, 8.61, 9.77], [-6.45, 10.76, 9.82], [-6.5, 10.76, 12.93], [-4.32, 12.89, 12.86], [-8.12, 8.36, 17.41], [-6.5, 10.61, 15.89], [-10.76, 10.76, 6.92], [-8.6, 12.91, 6.62], [-8.6, 12.91, 9.77], [-10.76, 10.76, 9.82], [-10.73, 10.76, 12.92], [-8.59, 12.93, 12.87], [-8.97, 13.02, 17.25], [-10.74, 10.9, 15.83], [-2.15, 6.46, 6.92], [-4.3, 4.31, 6.62], [-4.3, 4.3, 9.77], [-2.15, 6.46, 9.82], [-2.15, 6.41, 12.93], [-0.02, 8.59, 12.86], [-4.55, 4.79, 17.41], [-2.3, 6.41, 15.89], [-6.45, 6.46, 6.92], [-4.3, 8.61, 6.62], [-4.3, 8.61, 9.77], [-6.45, 6.46, 9.82], [-2.18, 10.72, 12.74], [-4.34, 8.57, 12.87], [-4.34, 8.57, 15.98], [-2.27, 10.64, 15.61], [2.15, 2.16, 6.92], [-0.0, 0.01, 6.62], [-0.0, 0.0, 9.77], [2.15, 2.15, 9.82], [-10.72, 15.09, 12.79], [0.03, 0.03, 12.91], [-12.88, 12.93, 16.16], [2.27, 2.27, 15.74], [-2.15, 2.16, 6.92], [-0.0, 4.31, 6.62], [-0.0, 4.3, 9.77], [-2.15, 2.15, 9.82], [-2.15, 2.18, 12.92], [0.02, 4.31, 12.87], [0.11, 3.94, 17.25], [-2.0, 2.17, 15.83], [-1.97, 2.1, 29.25], [-4.35, 4.48, 29.25], [-2.79, 5.59, 28.26], [-0.87, 3.67, 28.26], [1.0, 7.45, 27.8], [-0.7, 5.76, 27.48], [-1.6, 2.76, 26.3], [-3.7, 4.86, 26.3], [-1.97, 6.18, 25.62], [-0.27, 4.48, 25.61], [-2.57, 3.89, 24.69], [0.07, 6.53, 24.47], [-0.89, 3.47, 23.25], [-2.97, 5.57, 23.23], [-0.22, 1.48, 22.79], [-4.94, 6.27, 22.76], [-1.96, 4.48, 21.58], [0.51, 6.97, 21.53], [-0.78, 3.46, 19.93], [-2.98, 5.55, 19.78], [-0.2, 1.44, 20.21], [-4.95, 6.28, 20.21], [-2.94, 3.34, 19.66], [0.09, 6.51, 18.33], [-3.05, 7.48, 29.25], [-5.43, 9.86, 29.25], [-3.86, 10.97, 28.26], [-1.94, 9.04, 28.26], [-4.38, 8.53, 27.8], [-6.07, 6.83, 27.48], [-2.68, 8.13, 26.3], [-4.78, 10.24, 26.3], [-3.05, 11.56, 25.62], [-1.35, 9.86, 25.61], [-3.64, 9.27, 24.69], [-5.31, 7.6, 24.47], [-1.97, 8.87, 23.2], [-4.04, 10.94, 23.2], [-1.28, 6.89, 22.76], [-6.02, 11.63, 22.76], [-3.04, 9.87, 21.52], [-4.84, 8.07, 21.5], [-1.94, 8.83, 19.78], [-4.08, 10.97, 19.78], [-1.21, 6.85, 20.16], [-6.06, 11.7, 20.16], [-4.11, 8.8, 19.52], [-5.36, 7.55, 18.29], [-8.43, 8.56, 29.25], [-10.8, 10.94, 29.25], [-9.24, 12.04, 28.26], [-7.32, 10.12, 28.26], [-5.45, 13.91, 27.8], [-7.15, 12.21, 27.48], [-8.05, 9.21, 26.3], [-10.15, 11.31, 26.3], [-8.43, 12.64, 25.62], [-6.73, 10.93, 25.61], [-9.02, 10.34, 24.69], [-6.38, 12.98, 24.47], [-7.33, 9.94, 23.23], [-9.44, 12.02, 23.25], [-6.64, 7.97, 22.76], [-11.43, 12.69, 22.79], [-8.43, 10.95, 21.58], [-5.94, 13.42, 21.53], [-7.36, 9.93, 19.78], [-9.45, 12.13, 19.94], [-6.62, 7.96, 20.21], [-11.47, 12.71, 20.21], [-9.57, 9.97, 19.66], [-6.4, 13.0, 18.33], [-9.5, 13.93, 29.25], [1.02, 3.41, 29.25], [2.59, 4.52, 28.26], [-8.4, 15.5, 28.26], [-10.83, 14.98, 27.8], [-12.52, 13.29, 27.48], [-9.13, 14.59, 26.3], [1.68, 3.78, 26.3], [3.4, 5.11, 25.62], [-7.8, 16.31, 25.61], [2.81, 2.82, 24.69], [1.15, 1.15, 24.47], [-8.51, 15.29, 23.07], [2.38, 4.4, 23.07], [-7.74, 13.32, 22.75], [0.41, 5.17, 22.75], [3.2, 3.2, 21.3], [1.56, 1.56, 21.48], [-8.48, 15.33, 19.58], [2.42, 4.43, 19.58], [-7.7, 13.42, 20.15], [0.51, 5.21, 20.15], [-10.12, 15.69, 18.19], [-11.71, 14.1, 18.39]], "largest_force_eV_per_A": 0.024}, "notes_on_the_results": {"warnings": ["The joined cell has rearranged, moving an atom of La in LaSe by 1.6 Å and an atom of Ni in NiS by 3.1 Å, and another search could end elsewhere.", "Alone, the slab of NiS has rearranged, moving an atom of S by 2.0 Å, much as in the joined cell. Its bare levels are that slab's, and the work is measured against it.", "In the joined cell, through much of the slab of NiS, some distances between neighbours have changed by about 0.3 Å beyond any strain, so it may no longer have the structure that is named."]}, "run_times": ["structure search with the learned potential PET-MAD and D3 (144 atoms): 323 s on 16 vCPUs (Intel Xeon).", "r²SCAN+rVV10 relaxation of a slab in our DFT code, 3 runs (48 to 144 atoms): 86 to 713 s each on 16 vCPUs (AMD EPYC, Intel Xeon).", "r²SCAN+rVV10 single point of a slab in our DFT code, 3 runs (48 to 144 atoms): 43 to 295 s each on 16 vCPUs (AMD EPYC)."]}